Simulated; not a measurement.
{"formula": "YVO4", "space_group": "I4_1/amd", "property": "the optical frequencies, with the atoms that move in each", "method": {"name": "lattice dynamics at Γ, starting from the crystal as relaxed in vdW-DF-cx", "program": "VASP 6.6.1", "run_in": "vdW-DF-cx", "as_run": ["VASP calculated the vibrations at Γ from displacements in vdW-DF-cx, for the relaxed crystal."], "in_general": "The harmonic frequencies at the zone centre of the primitive cell are calculated in the ground state's own method and magnetic order, for a metal or an insulator. They leave out the longitudinal shift, anharmonicity and the rest of the zone, so they can't show that a crystal is stable. Against 15 or more crystals' measurements, r²SCAN's and HSE06's highest frequency was typically 2 or 3% off, more if soft. Our DFT code gives the force constants, or VASP the forces on displaced atoms, from which our own scripts take them. The scripts impose the crystal's symmetry and the acoustic sum rule, and find the modes."}, "notes": ["VASP calculated the vibrations at Γ from displacements in vdW-DF-cx, for the relaxed crystal."], "values": {"lowest_optical_vibration_at_Γ_in_cm⁻¹": 83, "highest_vibration_at_Γ_without_the_longitudinal_shift_in_cm⁻¹": 894}, "structure": {"origin_choice": 2, "cell": {"a": 7.12, "c": 6.265}, "sites": [["Y", "4a", 0, 0.75, 0.125], ["V", "4b", 0, 0.25, 0.375], ["O", "16h", 0, 0.065, 0.2005]], "relaxed_in": "vdW-DF-cx", "starting_structure": "a measured one from the Crystallography Open Database"}, "notes_on_the_results": {"notes": ["Optical vibrations at Γ in cm⁻¹, each with the element that has the largest share of its kinetic energy: 83 (100% O), 135 (×2, 42% Y), 157 (86% Y), 160 (×2, 72% O), 172 (100% O), 193 (×2, 44% O), 229 (52% Y), 256 (×2, 43% O), 256 (100% O), 257 (×2, 79% O), 261 (49% O), 301 (×2, 78% O), 337 (100% O), 370 (100% O), 376 (×2, 88% O), 441 (64% O), 442 (100% O), 474 (78% O), 784 (×2, 68% O), 813 (62% O), 821 (68% O), 837 (×2, 71% O), 879 (100% O), 894 (100% O). In a polar crystal these are the transverse frequencies.", "Each element's frequency in cm⁻¹, if one of its atoms moved in every primitive cell, all in step, with the other atoms held, as a root mean square over sites and directions: Y 184, V 507 and O 492. The root mean square of all the frequencies at Γ, with the three acoustic ones as zero, is 458 cm⁻¹."]}, "run_times": {"this_calculation": ["VASP, vdW-DF-cx forces in one displaced cell for Γ phonons, 12 runs (12 atoms, 5×5×5 k-mesh): 3.4 to 13 min each on 16 vCPUs, summing to 70 min."]}}